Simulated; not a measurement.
{"series": "Core levels after adsorption of trimethylsilyl compounds, Me3SiX, on bare Ge(100), with buckled dimers (p(2×2))", "what_changes": "the group X", "about": "These values are gathered from the members' own records, and the series may have further members that aren't given here. A pair of members is compared in the methods that have both. The methods disagree on it if two put it in opposite orders, each by more than any stated margin, and it's otherwise too close to tell if one is within that margin. Signs are counted likewise. A percentage is null where the mean size is within the margin. Agreement between methods doesn't show that they're right.", "quantities": [{"quantity": "Si 2p3/2 binding energy from the clean face's vacuum level, in eV", "methods_and_checks": ["Plane-wave PAW DFT in VASP 6.6.1, as the difference of total energies with and without a core hole, corrected on a surface for the hole's periodic images. Each functional takes the same structure, which r²SCAN+rVV10 in our DFT code relaxed, mostly from a learned potential's proposal. Each element's binding energies are tied to one measured line, so the functionals' agreement on their size shows little, and it's their changes between members that test them. The runs have a frozen core, and on our test molecules r²SCAN's 2p shifts of Al, Si, P and S were on average 6 to 7% larger than all-electron PySCF's, by up to 0.6 eV, and some metals' were off by as large a share or more. A small shift whose initial- and final-state parts nearly cancel can be off by a larger one. A member with unlike atoms of an element gives the sort that its note names. Unless the quantity names an element, that atom can be of another element from one member to the next, as the one that binds comes first. Outside metals each face has its own zero, its vacuum level, so a change of binding energy between faces includes that of their potentials, and spectra wouldn't show it as it stands. Members can differ in their site and coverage, and their own records have the known errors."], "members": [{"member": "SiHMe3", "note": "2p3/2 of Si in SiHMe3, bonded to H and 3 C; its sort is unchecked against measurements", "r²SCAN": 105.58, "HSE06": 105.63, "PBEsol": 105.48}, {"member": "SiMe3(OMe)", "note": "2p3/2 of Si in SiMe3(OMe), bonded to O and 3 C; its sort is unchecked against measurements", "r²SCAN": 106.53, "HSE06": 106.53, "PBEsol": 106.43}, {"member": "SiMe3(NMe2)", "note": "2p3/2 of Si in SiMe3(NMe2), bonded to N and 3 C; its sort is unchecked against measurements", "r²SCAN": 106.29, "HSE06": 106.28, "PBEsol": 106.21}, {"member": "SiMe3(NHSiMe3)", "note": "2p3/2 of Si in SiMe3(NHSiMe3), bonded to N and 3 C; its sort is unchecked against measurements", "r²SCAN": 106.12, "HSE06": 106.11, "PBEsol": 106.02}], "agreement": {"margin": 0.1, "all methods": {"on_each_member's_sign": {"agree": 4, "disagree": 0}, "on_each_pair's_order": {"agree": 6, "disagree": 0}}, "HSE06 against r²SCAN": {"on_each_member's_sign": {"agree": 4, "disagree": 0}, "on_each_pair's_order": {"agree": 6, "disagree": 0}, "mean_difference": 0.0075, "mean_absolute_difference_as_percent_of_the_mean_size": 0.0, "mean_absolute_difference_in_changes_between_members_as_percent_of_their_mean_size": 6.3}, "PBEsol against r²SCAN": {"on_each_member's_sign": {"agree": 4, "disagree": 0}, "on_each_pair's_order": {"agree": 6, "disagree": 0}, "mean_difference": -0.095, "mean_absolute_difference_as_percent_of_the_mean_size": 0.1, "mean_absolute_difference_in_changes_between_members_as_percent_of_their_mean_size": 2.0}}}, {"quantity": "shift of the named atom's line from the free molecule's, in eV", "methods_and_checks": ["Plane-wave PAW DFT in VASP 6.6.1, as the difference of total energies with and without a core hole, corrected on a surface for the hole's periodic images. Each functional takes the same structure, which r²SCAN+rVV10 in our DFT code relaxed, mostly from a learned potential's proposal. Each element's binding energies are tied to one measured line, so the functionals' agreement on their size shows little, and it's their changes between members that test them. The runs have a frozen core, and on our test molecules r²SCAN's 2p shifts of Al, Si, P and S were on average 6 to 7% larger than all-electron PySCF's, by up to 0.6 eV, and some metals' were off by as large a share or more. A small shift whose initial- and final-state parts nearly cancel can be off by a larger one. A member with unlike atoms of an element gives the sort that its note names. Unless the quantity names an element, that atom can be of another element from one member to the next, as the one that binds comes first. Outside metals each face has its own zero, its vacuum level, so a change of binding energy between faces includes that of their potentials, and spectra wouldn't show it as it stands. Members can differ in their site and coverage, and their own records have the known errors."], "members": [{"member": "SiHMe3", "note": "2p3/2 of Si in SiHMe3, bonded to H and 3 C; counted from free SiHMe3's Si bonded to H and 3 C; its sort is unchecked against measurements", "r²SCAN": -0.38, "HSE06": -0.35, "PBEsol": -0.52}, {"member": "SiMe3(OMe)", "note": "2p3/2 of Si in SiMe3(OMe), bonded to O and 3 C; counted from free SiMe3(OMe)'s Si bonded to O and 3 C; its sort is unchecked against measurements", "r²SCAN": 0.22, "HSE06": 0.19, "PBEsol": 0.12}, {"member": "SiMe3(NMe2)", "note": "2p3/2 of Si in SiMe3(NMe2), bonded to N and 3 C; counted from free SiMe3(NMe2)'s Si bonded to N and 3 C; its sort is unchecked against measurements", "r²SCAN": 0.44, "HSE06": 0.4, "PBEsol": 0.35}, {"member": "SiMe3(NHSiMe3)", "note": "2p3/2 of Si in SiMe3(NHSiMe3), bonded to N and 3 C; counted from free SiMe3(NHSiMe3)'s Si bonded to N and 3 C; its sort is unchecked against measurements", "r²SCAN": 0.23, "HSE06": 0.2, "PBEsol": 0.14}], "agreement": {"margin": 0.1, "all methods": {"on_each_member's_sign": {"agree": 4, "disagree": 0}, "on_each_pair's_order": {"agree": 5, "disagree": 0, "too_close_to_tell": 1}}, "HSE06 against r²SCAN": {"on_each_member's_sign": {"agree": 4, "disagree": 0}, "on_each_pair's_order": {"agree": 5, "disagree": 0, "too_close_to_tell": 1}, "mean_difference": -0.0175, "mean_absolute_difference_as_percent_of_the_mean_size": 10.2, "mean_absolute_difference_in_changes_between_members_as_percent_of_their_mean_size": 8.5}, "PBEsol against r²SCAN": {"on_each_member's_sign": {"agree": 4, "disagree": 0}, "on_each_pair's_order": {"agree": 5, "disagree": 0, "too_close_to_tell": 1}, "mean_difference": -0.105, "mean_absolute_difference_as_percent_of_the_mean_size": 33.1, "mean_absolute_difference_in_changes_between_members_as_percent_of_their_mean_size": 6.5}}}, {"quantity": "C 1s binding energy from the clean face's vacuum level, in eV", "methods_and_checks": ["Plane-wave PAW DFT in VASP 6.6.1, as the difference of total energies with and without a core hole, corrected on a surface for the hole's periodic images. Each functional takes the same structure, which r²SCAN+rVV10 in our DFT code relaxed, mostly from a learned potential's proposal. Each element's binding energies are tied to one measured line, so the functionals' agreement on their size shows little, and it's their changes between members that test them. The runs have a frozen core, and on our test molecules r²SCAN's 2p shifts of Al, Si, P and S were on average 6 to 7% larger than all-electron PySCF's, by up to 0.6 eV, and some metals' were off by as large a share or more. A small shift whose initial- and final-state parts nearly cancel can be off by a larger one. A member with unlike atoms of an element gives the sort that its note names. Unless the quantity names an element, that atom can be of another element from one member to the next, as the one that binds comes first. Outside metals each face has its own zero, its vacuum level, so a change of binding energy between faces includes that of their potentials, and spectra wouldn't show it as it stands. Members can differ in their site and coverage, and their own records have the known errors."], "members": [{"member": "SiHMe3", "note": "1s of C in SiHMe3, bonded to 3 H and Si; its sort is unchecked against measurements", "r²SCAN": 289.18, "HSE06": 289.18, "PBEsol": 289.15}, {"member": "SiMe3(OMe)", "note": "1s of C in SiMe3(OMe), bonded to 3 H and O; its sort is unchecked against measurements", "r²SCAN": 291.52, "HSE06": 291.53, "PBEsol": 291.33}, {"member": "SiMe3(NMe2)", "note": "1s of C in SiMe3(NMe2), bonded to 3 H and N; its sort is unchecked against measurements", "r²SCAN": 290.68, "HSE06": 290.67, "PBEsol": 290.56}, {"member": "SiMe3(NHSiMe3)", "note": "1s of C in SiMe3(NHSiMe3), bonded to 3 H and Si; its sort is unchecked against measurements", "r²SCAN": 289.46, "HSE06": 289.43, "PBEsol": 289.43}], "agreement": {"margin": 0.1, "all methods": {"on_each_member's_sign": {"agree": 4, "disagree": 0}, "on_each_pair's_order": {"agree": 6, "disagree": 0}}, "HSE06 against r²SCAN": {"on_each_member's_sign": {"agree": 4, "disagree": 0}, "on_each_pair's_order": {"agree": 6, "disagree": 0}, "mean_difference": -0.0075, "mean_absolute_difference_as_percent_of_the_mean_size": 0.0, "mean_absolute_difference_in_changes_between_members_as_percent_of_their_mean_size": 1.6}, "PBEsol against r²SCAN": {"on_each_member's_sign": {"agree": 4, "disagree": 0}, "on_each_pair's_order": {"agree": 6, "disagree": 0}, "mean_difference": -0.0925, "mean_absolute_difference_as_percent_of_the_mean_size": 0.0, "mean_absolute_difference_in_changes_between_members_as_percent_of_their_mean_size": 6.9}}}, {"quantity": "shift from the substrate's own line, of a surface atom that the species has changed, in eV", "methods_and_checks": ["Plane-wave PAW DFT in VASP 6.6.1, as the difference of total energies with and without a core hole, corrected on a surface for the hole's periodic images. Each functional takes the same structure, which r²SCAN+rVV10 in our DFT code relaxed, mostly from a learned potential's proposal. Each element's binding energies are tied to one measured line, so the functionals' agreement on their size shows little, and it's their changes between members that test them. The runs have a frozen core, and on our test molecules r²SCAN's 2p shifts of Al, Si, P and S were on average 6 to 7% larger than all-electron PySCF's, by up to 0.6 eV, and some metals' were off by as large a share or more. A small shift whose initial- and final-state parts nearly cancel can be off by a larger one. A member with unlike atoms of an element gives the sort that its note names. Unless the quantity names an element, that atom can be of another element from one member to the next, as the one that binds comes first. Outside metals each face has its own zero, its vacuum level, so a change of binding energy between faces includes that of their potentials, and spectra wouldn't show it as it stands. Members can differ in their site and coverage, and their own records have the known errors."], "members": [{"member": "SiHMe3", "note": "3d5/2 of surface Ge bonded to H and 3 Ge; its sort is unchecked against measurements", "r²SCAN": 0.36, "HSE06": 0.44, "PBEsol": 0.31}, {"member": "SiMe3(OMe)", "note": "3d5/2 of surface Ge bonded to 3 Ge, and to O of the species; its sort is unchecked against measurements", "r²SCAN": 0.53, "HSE06": 0.58, "PBEsol": 0.46}, {"member": "SiMe3(NMe2)", "note": "3d5/2 of surface Ge bonded to 3 Ge, and to N of the species; its sort is unchecked against measurements", "r²SCAN": 0.36, "HSE06": 0.42, "PBEsol": 0.32}, {"member": "SiMe3(NHSiMe3)", "note": "3d5/2 of surface Ge bonded to 3 Ge, and to N of the species; its sort is unchecked against measurements", "r²SCAN": 0.44, "HSE06": 0.5, "PBEsol": 0.38}], "agreement": {"margin": 0.1, "all methods": {"on_each_member's_sign": {"agree": 4, "disagree": 0}, "on_each_pair's_order": {"agree": 2, "disagree": 0, "too_close_to_tell": 4}}, "HSE06 against r²SCAN": {"on_each_member's_sign": {"agree": 4, "disagree": 0}, "on_each_pair's_order": {"agree": 2, "disagree": 0, "too_close_to_tell": 4}, "mean_difference": 0.0625, "mean_absolute_difference_as_percent_of_the_mean_size": 14.8, "mean_absolute_difference_in_changes_between_members_as_percent_of_their_mean_size": null}, "PBEsol against r²SCAN": {"on_each_member's_sign": {"agree": 4, "disagree": 0}, "on_each_pair's_order": {"agree": 2, "disagree": 0, "too_close_to_tell": 4}, "mean_difference": -0.055, "mean_absolute_difference_as_percent_of_the_mean_size": 13.0, "mean_absolute_difference_in_changes_between_members_as_percent_of_their_mean_size": null}}}, {"quantity": "N 1s binding energy from the clean face's vacuum level, in eV", "methods_and_checks": ["Plane-wave PAW DFT in VASP 6.6.1, as the difference of total energies with and without a core hole, corrected on a surface for the hole's periodic images. Each functional takes the same structure, which r²SCAN+rVV10 in our DFT code relaxed, mostly from a learned potential's proposal. Each element's binding energies are tied to one measured line, so the functionals' agreement on their size shows little, and it's their changes between members that test them. The runs have a frozen core, and on our test molecules r²SCAN's 2p shifts of Al, Si, P and S were on average 6 to 7% larger than all-electron PySCF's, by up to 0.6 eV, and some metals' were off by as large a share or more. A small shift whose initial- and final-state parts nearly cancel can be off by a larger one. A member with unlike atoms of an element gives the sort that its note names. Unless the quantity names an element, that atom can be of another element from one member to the next, as the one that binds comes first. Outside metals each face has its own zero, its vacuum level, so a change of binding energy between faces includes that of their potentials, and spectra wouldn't show it as it stands. Members can differ in their site and coverage, and their own records have the known errors."], "members": [{"member": "SiMe3(NMe2)", "note": "1s of N in SiMe3(NMe2), bonded to 2 C and Si, and to Ge of the surface; its sort is unchecked against measurements", "r²SCAN": 404.62, "HSE06": 404.63, "PBEsol": 404.67}, {"member": "SiMe3(NHSiMe3)", "note": "1s of N in SiMe3(NHSiMe3), bonded to H and 2 Si, and to Ge of the surface; its sort is unchecked against measurements", "r²SCAN": 403.79, "HSE06": 403.79, "PBEsol": 403.76}], "agreement": {"margin": 0.1, "all methods": {"on_each_member's_sign": {"agree": 2, "disagree": 0}, "on_each_pair's_order": {"agree": 1, "disagree": 0}}, "HSE06 against r²SCAN": {"on_each_member's_sign": {"agree": 2, "disagree": 0}, "on_each_pair's_order": {"agree": 1, "disagree": 0}, "mean_difference": 0.005, "mean_absolute_difference_as_percent_of_the_mean_size": 0.0, "mean_absolute_difference_in_changes_between_members_as_percent_of_their_mean_size": 1.2}, "PBEsol against r²SCAN": {"on_each_member's_sign": {"agree": 2, "disagree": 0}, "on_each_pair's_order": {"agree": 1, "disagree": 0}, "mean_difference": 0.01, "mean_absolute_difference_as_percent_of_the_mean_size": 0.0, "mean_absolute_difference_in_changes_between_members_as_percent_of_their_mean_size": 9.6}}}]}